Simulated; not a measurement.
{"material": "amorphous SiO₂/largely crystalline HfO₂ with an oxide layer of 75% Mg and 25% B", "family": "dipole layers between amorphous silica and largely crystalline hafnia", "design": {"dopant": "Mg", "codopant": "B", "share": 25}, "added_cations_1e14_per_cm2": {"B": 1.81, "Mg": 5.44}, "method": "Learned potentials made this structure. NEP89 quenched the two films, and PET-MAD relaxed them, and then, with every mass set to 25 u, melted the middle of the stack at 5000 K, held it at 3200 K for 4.5 ps, cooled it to 1400 K in 9 ps and then to 100 K, and relaxed it. r²SCAN at 500 eV (PAW, Γ point, dipole correction) then relaxed it for up to 12 steps, towards 0.12 eV/Å. Atoms tagged 0 stayed where the potentials put them, and those tagged 2 moved as one body. The undoped stacks' and crystalline oxides' values were calculated beforehand in the DFT code, with the same PAW files. A threshold shift is the vacuum step of a blank, which is the same stack with a layer of HfO₂, less this stack's.", "check_against_measurements": "This method missed its check: for six elements, differences between mean shifts were 0.32 V off, where 0.25 was allowed and predicting no change gives 0.44. That supports a large change's direction, and not its size. The other quantities are unchecked.", "limits": "There is no silicon channel, gate metal or fixed charge, and the layer was put at the interface by hand. The potentials have no explicit long-range electrostatics. PET-MAD's energies favour large dipoles more than r²SCAN's do, so it probably exaggerates differences between layers. The slab's free faces can set its gap. The melt's height is fixed by an assumed volume for each oxide, which the added thickness mostly repeats.", "note": "This is one small glass. Its step scatters from glass to glass by 0.6 to 1.2 V, depending on the layer, so only the mean of many is a prediction. A state's shares are as the DFT code divides it among the atoms, and another division would give other shares.", "zero_of_the_shifts": "The blank only adds HfO₂ to HfO₂, which should shift nothing, yet its vacuum step lies 0.26 ± 0.05 V from that of the stack with no layer, for an unknown cause. So the zero of these shifts is unsure by about that much, and those from the blank were mostly more negative than the measured ones. This layer's mean shift is negative from the blank and positive from the stack with no layer, so the calculation doesn't show which way it moves a threshold.", "threshold_shift_of_all_cells_V": {"mean": -0.248, "standard_error": 0.075, "cells": 127, "mean_from_the_stack_with_no_layer": 0.017}, "r2SCAN": {"vacuum_step_hafnia_less_silica_eV": -1.021, "slab_gap_eV": 4.528, "highest_filled_state_shares": {"O": 0.95, "Si": 0.0, "Hf": 0.05, "Mg": 0.0, "B": 0.0}, "lowest_empty_state_shares": {"O": 0.4, "Si": 0.0, "Hf": 0.6, "Mg": 0.0, "B": 0.0}, "threshold_shift_V": -0.841, "largest_force_left_eV_per_angstrom": 0.118, "dopants": {"B": {"effective_coordination_number": 2.96, "oxygen_bond_angstrom": 1.372, "share_of_its_oxygens_on_Si": 0.17, "share_of_its_oxygens_on_Hf": 0.67}, "Mg": {"effective_coordination_number": 4.36, "oxygen_bond_angstrom": 2.017, "share_of_its_oxygens_on_Si": 0.32, "share_of_its_oxygens_on_Hf": 0.64}}, "Si_O_Si_bridges": 46, "oxygens_on_one_Si": 5, "O_O_bonds": 0}, "structure_from_the_learned_potentials": {"cell_angstrom": [10.5, 10.5, 28.0], "elements": "O O O O Si O Si O O O O O Si O O Si Si Si O Si Si O O O Si O Si O O Si O O O Si O O O O O Si Si O O Si O O O O O Si Si O O O O O O Si Si O Si O O O Si Si O O Si O O Si O Hf Hf O O O O O O O O O O O O Hf O O Hf Hf O O O Hf Hf O O Hf O Hf Hf O Hf Hf Hf Hf O O Hf O Hf O O O O O O O O O O Hf O O O O Hf Hf Hf Hf O O O O Hf O Hf O O Hf O O O Mg O Mg O O Mg Mg O O O Mg O Mg B B O", "tags": "01001111001000010100011011110001001000001110110010001011111100011010110121211222221112211222122211121112112111222212111121112122211212222221211111111111111111111", "positions_angstrom": [[7.958, 3.794, 7.572], [6.147, 8.456, 9.907], [5.118, 6.359, 5.272], [9.864, 5.05, 6.021], [2.961, 9.541, 9.589], [0.835, 2.753, 9.724], [3.23, 3.989, 11.184], [5.967, 0.118, 11.921], [9.252, 0.925, 7.723], [0.346, 1.408, 5.59], [4.739, 3.736, 11.664], [6.62, 9.999, 7.586], [1.799, 3.466, 8.534], [5.679, 4.941, 7.36], [5.818, 0.955, 5.413], [10.101, 7.61, 12.229], [1.825, 1.175, 6.268], [6.501, 7.003, 10.486], [1.164, 7.209, 6.479], [4.845, 2.131, 5.963], [5.746, 4.946, 5.728], [6.496, 3.518, 9.62], [7.023, 2.644, 11.779], [1.703, 10.051, 6.273], [1.504, 1.678, 10.755], [2.81, 5.807, 17.111], [7.228, 6.438, 13.09], [7.217, 4.958, 12.288], [5.318, 7.782, 7.601], [0.31, 5.913, 7.053], [3.46, 8.271, 5.927], [2.445, 2.64, 11.723], [8.858, 8.914, 8.752], [5.643, 9.071, 8.535], [3.189, 8.588, 10.822], [2.117, 8.838, 8.352], [7.311, 4.863, 5.263], [4.976, 3.59, 5.211], [1.847, 2.175, 7.556], [2.095, 8.552, 6.753], [9.254, 7.439, 9.318], [10.19, 9.208, 12.533], [7.564, 0.65, 9.865], [9.296, 1.217, 6.094], [8.732, 7.029, 12.881], [3.037, 3.964, 9.534], [4.357, 10.012, 8.853], [9.771, 6.56, 8.078], [7.964, 6.668, 9.919], [6.4, 3.652, 8.044], [5.002, 7.804, 6.001], [8.697, 2.614, 5.517], [10.239, 7.473, 10.61], [8.28, 0.032, 5.544], [10.022, 0.124, 10.187], [8.536, 0.718, 12.312], [2.565, 5.206, 12.029], [8.853, 0.036, 9.032], [7.198, 1.062, 11.413], [0.822, 6.906, 12.962], [6.719, 10.214, 5.948], [3.318, 1.574, 5.69], [5.481, 2.404, 7.473], [0.664, 1.154, 12.109], [9.938, 0.112, 11.814], [8.514, 4.124, 6.075], [2.275, 0.48, 10.037], [6.064, 8.851, 5.324], [6.211, 4.156, 11.099], [5.643, 5.666, 10.398], [1.253, 4.799, 7.785], [2.156, 6.094, 13.367], [6.341, 2.438, 20.965], [9.173, 9.274, 18.538], [7.805, 2.436, 22.358], [9.744, 2.713, 16.907], [4.907, 3.89, 16.476], [1.088, 5.939, 20.968], [1.088, 9.443, 20.965], [1.09, 2.442, 20.975], [9.063, 9.452, 20.767], [3.852, 7.692, 22.724], [7.613, 9.765, 17.54], [2.686, 2.91, 17.799], [4.661, 1.389, 16.581], [6.658, 4.184, 22.787], [3.815, 9.453, 20.768], [1.079, 1.575, 17.37], [4.997, 4.318, 19.152], [3.85, 4.19, 22.734], [5.228, 7.687, 21.258], [7.81, 5.936, 22.356], [3.481, 3.044, 14.292], [1.413, 7.691, 22.777], [9.066, 2.44, 20.776], [5.222, 0.689, 21.257], [5.188, 2.305, 14.925], [4.805, 9.166, 16.948], [6.802, 2.117, 18.081], [10.472, 0.692, 21.26], [4.961, 0.592, 19.111], [6.763, 5.031, 16.046], [3.694, 9.485, 18.643], [6.663, 7.687, 22.783], [4.258, 6.132, 18.554], [10.238, 4.21, 15.507], [7.81, 9.44, 22.354], [4.668, 2.501, 18.343], [9.953, 0.839, 18.788], [2.163, 0.141, 18.269], [2.56, 5.939, 22.354], [6.337, 9.438, 20.968], [2.559, 2.44, 22.362], [9.098, 4.191, 22.731], [1.373, 2.809, 15.686], [1.406, 0.689, 22.786], [2.036, 8.571, 15.974], [8.592, 5.146, 15.207], [2.717, 7.677, 18.767], [5.653, 6.374, 17.121], [9.097, 0.688, 22.732], [0.002, 7.583, 19.099], [10.059, 4.094, 19.232], [9.172, 5.857, 18.651], [6.655, 0.689, 22.783], [10.068, 3.318, 13.746], [3.848, 0.692, 22.73], [1.409, 4.193, 22.789], [10.475, 7.692, 21.255], [8.649, 2.663, 18.577], [1.297, 7.255, 17.463], [10.474, 4.188, 21.263], [8.069, 7.506, 18.487], [9.065, 5.942, 20.771], [9.102, 7.693, 22.724], [3.817, 5.936, 20.771], [2.559, 9.443, 22.352], [3.815, 2.444, 20.776], [5.222, 4.185, 21.262], [0.033, 5.747, 17.082], [6.339, 5.935, 20.972], [2.915, 4.06, 16.031], [5.18, 7.82, 19.213], [6.314, 7.402, 12.097], [6.131, 0.725, 14.194], [6.416, 8.098, 17.671], [1.67, 5.152, 14.646], [8.149, 3.414, 13.325], [3.369, 7.076, 13.767], [1.004, 0.281, 15.805], [4.278, 8.081, 12.279], [3.936, 8.537, 15.201], [7.85, 4.588, 17.829], [10.492, 8.927, 16.941], [4.702, 9.444, 13.598], [1.458, 2.556, 13.624], [6.509, 6.426, 14.507], [6.109, 0.336, 17.302], [5.599, 10.399, 13.26], [1.017, 9.498, 16.171], [6.773, 3.435, 14.741]]}, "structure_after_r2SCAN": {"cell_angstrom": [10.5, 10.5, 28.0], "elements": "O O O O Si O Si O O O O O Si O O Si Si Si O Si Si O O O Si O Si O O Si O O O Si O O O O O Si Si O O Si O O O O O Si Si O O O O O O Si Si O Si O O O Si Si O O Si O O Si O Hf Hf O O O O O O O O O O O O Hf O O Hf Hf O O O Hf Hf O O Hf O Hf Hf O Hf Hf Hf Hf O O Hf O Hf O O O O O O O O O O Hf O O O O Hf Hf Hf Hf O O O O Hf O Hf O O Hf O O O Mg O Mg O O Mg Mg O O O Mg O Mg B B O", "tags": "01001111001000010100011011110001001000001110110010001011111100011010110121211222221112211222122211121112112111222212111121112122211212222221211111111111111111111", "positions_angstrom": [[7.958, 3.794, 7.572], [6.138, 8.444, 9.905], [5.118, 6.359, 5.272], [9.864, 5.05, 6.021], [2.959, 9.544, 9.573], [0.837, 2.776, 9.726], [3.304, 3.949, 11.112], [6.033, 0.18, 11.904], [9.252, 0.925, 7.723], [0.346, 1.408, 5.59], [4.802, 3.714, 11.637], [6.62, 9.999, 7.586], [1.799, 3.466, 8.534], [5.679, 4.941, 7.36], [5.818, 0.955, 5.413], [10.212, 7.629, 12.177], [1.825, 1.175, 6.268], [6.545, 6.991, 10.457], [1.164, 7.209, 6.479], [4.845, 2.131, 5.963], [5.746, 4.946, 5.728], [6.517, 3.526, 9.61], [7.114, 2.675, 11.748], [1.703, 10.051, 6.273], [1.54, 1.676, 10.708], [3.02, 5.848, 16.865], [7.364, 6.441, 13.029], [7.305, 4.983, 12.203], [5.318, 7.782, 7.601], [0.31, 5.913, 7.053], [3.46, 8.271, 5.927], [2.535, 2.593, 11.643], [8.858, 8.914, 8.752], [5.643, 9.071, 8.535], [3.182, 8.597, 10.806], [2.117, 8.838, 8.352], [7.311, 4.863, 5.263], [4.976, 3.59, 5.211], [1.847, 2.175, 7.556], [2.095, 8.552, 6.753], [9.275, 7.447, 9.306], [10.252, 9.216, 12.511], [7.596, 0.662, 9.846], [9.296, 1.217, 6.094], [8.863, 7.022, 12.822], [3.094, 3.914, 9.466], [4.357, 10.012, 8.853], [9.771, 6.56, 8.078], [7.99, 6.654, 9.872], [6.4, 3.652, 8.044], [5.002, 7.804, 6.001], [8.697, 2.614, 5.517], [10.292, 7.497, 10.559], [8.28, 0.032, 5.544], [10.059, 0.118, 10.157], [8.607, 0.729, 12.281], [2.611, 5.195, 11.868], [8.873, 0.033, 9.026], [7.273, 1.098, 11.394], [0.974, 6.959, 12.858], [6.719, 10.214, 5.948], [3.318, 1.574, 5.69], [5.481, 2.404, 7.473], [0.747, 1.117, 12.063], [9.998, 0.109, 11.783], [8.514, 4.124, 6.075], [2.272, 0.487, 9.954], [6.064, 8.851, 5.324], [6.27, 4.164, 11.086], [5.653, 5.676, 10.394], [1.253, 4.799, 7.785], [2.28, 6.085, 13.212], [6.61, 2.477, 20.674], [9.409, 9.318, 18.25], [8.075, 2.475, 22.067], [9.878, 2.672, 16.637], [5.064, 3.907, 16.189], [1.357, 5.977, 20.678], [1.358, 9.482, 20.674], [1.36, 2.48, 20.684], [9.333, 9.49, 20.477], [4.121, 7.731, 22.433], [7.846, 9.831, 17.29], [2.874, 2.949, 17.597], [4.772, 1.42, 16.368], [6.927, 4.223, 22.496], [4.084, 9.492, 20.478], [1.286, 1.589, 17.159], [5.237, 4.347, 18.87], [4.12, 4.229, 22.444], [5.497, 7.726, 20.968], [8.08, 5.974, 22.066], [3.564, 2.992, 14.111], [1.682, 7.73, 22.486], [9.336, 2.478, 20.485], [5.491, 0.728, 20.966], [5.296, 2.29, 14.695], [5.066, 9.177, 16.67], [6.996, 2.188, 17.737], [10.741, 0.73, 20.969], [5.24, 0.614, 18.84], [6.921, 4.97, 15.854], [3.972, 9.529, 18.362], [6.933, 7.725, 22.492], [4.47, 6.169, 18.308], [10.388, 4.219, 15.294], [8.08, 9.479, 22.063], [4.866, 2.508, 18.121], [10.211, 0.867, 18.548], [2.418, 0.162, 17.981], [2.83, 5.977, 22.063], [6.607, 9.477, 20.678], [2.828, 2.479, 22.072], [9.367, 4.229, 22.44], [1.506, 2.863, 15.538], [1.676, 0.727, 22.496], [2.254, 8.605, 15.675], [8.697, 5.039, 14.808], [2.95, 7.743, 18.461], [5.874, 6.366, 16.917], [9.367, 0.727, 22.442], [0.254, 7.614, 18.804], [10.304, 4.132, 18.93], [9.422, 5.906, 18.373], [6.924, 0.728, 22.492], [10.272, 3.289, 13.552], [4.118, 0.73, 22.44], [1.679, 4.231, 22.498], [10.745, 7.73, 20.964], [8.84, 2.699, 18.304], [1.525, 7.308, 17.164], [10.744, 4.227, 20.972], [8.312, 7.546, 18.203], [9.334, 5.98, 20.48], [9.372, 7.731, 22.434], [4.087, 5.975, 20.48], [2.829, 9.482, 22.062], [4.085, 2.482, 20.486], [5.492, 4.224, 20.972], [0.2, 5.831, 16.752], [6.608, 5.973, 20.681], [3.073, 4.082, 15.833], [5.418, 7.86, 18.933], [6.445, 7.416, 12.053], [6.283, 0.596, 14.229], [6.659, 8.12, 17.388], [1.794, 5.165, 14.484], [8.342, 3.504, 13.234], [3.551, 6.985, 13.599], [1.258, 0.345, 15.514], [4.382, 8.068, 12.147], [4.162, 8.408, 15.034], [8.107, 4.625, 17.548], [10.726, 9.003, 16.653], [4.827, 9.382, 13.483], [1.588, 2.404, 13.556], [6.618, 6.458, 14.432], [6.35, 0.381, 16.853], [5.726, 10.35, 13.235], [1.255, 9.555, 15.872], [6.908, 3.359, 14.564]]}, "run_times": ["melt and quench of 2 cells with the learned potential PET-MAD, 64 runs (161 atoms): 2,740 to 5,607 s each on 4 vCPUs (AMD EPYC, Intel Xeon).", "r²SCAN relaxation, 128 runs (161 atoms): 110 to 922 s each on 16 vCPUs (AMD EPYC, Intel Xeon).", "HSE06 single point, 4 runs (161 atoms): 529 to 701 s each on 16 vCPUs (AMD EPYC, Intel Xeon)."]}